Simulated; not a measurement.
{"formula": "PdPt2B", "space_group": "Cmcm", "property": "optical response and colour of a metal", "method": {"name": "r²SCAN", "program": "dft", "known_error": "In our tests on 21 metals, its reflectance near 633 nm missed the measured one by 4 percentage points in the median, but by 19 to 28 in copper, TiN and AuAl₂, and in an earlier test by 38 in VN."}, "notes": ["The spectrum is that of independent particles, without local fields or spin–orbit coupling. The free electrons' damping isn't calculated, but taken as 0.1 eV. The transitions between bands are smeared by 0.1 eV, and their lifetimes, which would smooth peaks and dips, are left out.", "A reflectance is a flat surface's at normal incidence, and the colour is that of its mirror reflection in daylight. They and ε are means over polarisations. The film is free-standing and has that mean ε, and the sunlight is AM1.5G. The sphere is far smaller than the wavelength, and a value for a range is a mean over photon energy.", "The lowest plasmon is taken as the first energy at which ε₁ rises through zero with an ε₂ under 2, or under 5 if that zero is sharp. The strongest peak of energy loss can lie far higher. Over 8 eV ε₁ often grazes zero, so the plasmon can be many eV wide, and another zero could have counted. Its energy hasn't been tested against measurement."], "caution": "The crystal's structure or ground state is in some doubt; see the notes after the results.", "values": {"unscreened_plasma_energy_of_free_electrons_eV": 5.03, "least_unscreened_plasma_energy_over_polarisations_eV": 4.54, "polarisation_of_plasmon_and_onset": "along c", "lowest_plasmon_eV": 20.17, "interband_onset_eV": null, "reflectance_percent": {"450 nm": 51, "550 nm": 57, "633 nm": 62, "650 nm": 62}, "permittivity_at_633_nm": {"ε1": -6.7, "ε2": 21}, "interband_ε2": {"0.5 eV": 85, "0.75 eV": 51, "1 eV": 39, "1.25 eV": 33, "1.5 eV": 27, "2 eV": 20, "3 eV": 14, "5 eV": 7.6}, "plasmonic_quality_−ε1/ε2_at_633_nm": 0.32, "colour_CIELAB": {"L*": 81, "a*": 2, "b*": 6, "C*": 6}, "sunlight_absorbed_by_an_opaque_piece_percent": 36, "daylight_through_a_10_nm_film_percent": 24, "width_of_hyperbolic_range_eV": 0.0, "absorption_of_a_small_sphere_in_water_um2_per_um3": {"400 to 700 nm": 16, "700 to 1350 nm": 4.4}, "mean_interband_ε2_from_800_to_2500_nm": 44}, "structure": {"cell": {"a": 3.36, "b": 11.625, "c": 5.477}, "sites": [["Pd", "4c", 0, 0.002, 0.25], ["Pt", "8f", 0, 0.3452, -0.0016], ["B", "4c", 0, 0.8069, 0.25]], "relaxed_in": "r²SCAN", "starting_structure": "a guess, made by putting other elements into another crystal's structure, and relaxing or resizing it with learned potentials"}, "ground_state": {"method": "r²SCAN", "program": "dft", "energy_above_hull_meV_per_atom": 6, "magnetic_order": "none"}, "notes_on_the_results": {"notes": ["The DFT code found the electrons' ground state again for the spectrum, with its own PAW datasets, at the structure that an earlier build had relaxed. The spectrum's ε₁ includes, at each photon energy, the part from the empty bands above those that are summed, and from the atoms' cores where their datasets allow that.", "The free electrons' plasma energy is 5.03 eV (4.5 along a, 4.6 along b and 5.8 along c). The plasmon is given for light polarised along c, where the crystal conducts best. That polarisation's ε₁ first rises through zero at 2.92 eV, but with an ε₂ of 11 that is too damped to count as a plasmon. The lowest zero that is sharp, or has little loss, is the plasmon at 20.17 eV.", "For light polarised along c, the ε₂ of the transitions between bands is already over 1 at 0.3 eV, the lowest energy that is looked at, so no onset is given. A clear window, in which it stays under 1 just above the plasmon, is looked for only where the plasmon lies under 5 eV.", "At 633 nm, depending on the polarisation, it reflects 60% along a, 60% along b and 66% along c, a contrast of 7 points by the unrounded values.", "The absorption of a small sphere of it in water has no strong, clear peak between 0.5 and 5 eV, but rises to 67 μm² per μm³ by 5 eV. The sphere's plasmon needs ε₁ near −3.5 and a small ε₂.", "From 2.92 eV to 3.64 eV, ε₁ is negative for one polarisation and positive for another, and that is the widest of several such stretches. But to count as hyperbolic it has to be larger in size than ε₂ in both, and no such range is 0.05 eV wide. Within that stretch it comes nearest at 3.24 eV, where ε is −4.0 + 13i along a, −3.2 + 14i along b and 1.6 + 12i along c.", "ε₁ only grazes zero at the plasmon of 20.17 eV, so a small change in ε₁ would remove that crossing. At energies just above the plasmon it stays under 0.05, and it turns negative again at 20.70 eV. Its widest positive stretch after that is from 22.16 eV to the spectrum's end, at 24.00 eV.", "The remaining notes are on the crystal's structure and ground state.", "Learned potentials relaxed some other structures of this formula and put them higher, and DFT didn't calculate them, so one may still be lower."]}, "run_times": {"this_property": ["r²SCAN single point with independent-particle optics (8 atoms, 600 k-points, 65 empty bands, k·p interpolation between 300 of the k-points): 67 s on 16 vCPUs (Intel Xeon)."]}}